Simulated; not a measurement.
{"formula": "EuCuAs", "space_group": "P6_3/mmc", "property": "shifts of the vibrations at Γ with pressure", "method": {"name": "harmonic modes at Γ, from force constants by displacements in r²SCAN, in cells with 2% less and more volume, with the shape and atoms relaxed, in the same magnetic order", "program": "The DFT code, with our own scripts for the modes and their slopes", "known_error": "In our only test on a metal, Sb, the slope was nearly twice the measured one, while in 14 insulators without moments, half of 62 measured slopes, all under 10 cm⁻¹ per GPa, were met within 0.4."}, "notes": ["A Grüneisen parameter is −d ln ν/d ln V, and a slope is that times the frequency over the bulk modulus, both at zero pressure and 0 K.", "In our tests, two codes' Grüneisen parameters differed by up to 0.15 for lines above 170 cm⁻¹, and mostly by up to 0.4 for those from 90 to 150, and none under 90 was compared. For a line near 90 cm⁻¹ that pressure softens fast, they were −5.9 and −4.4.", "In our tests on 20 non-magnetic metals in r²SCAN, 1.5 times the k-points along each axis changed the highest line's Grüneisen parameter by 3% or less in 18, and by 10 and 14% in the other two.", "The k-points can move a metal's low modes far: in our tests a denser mesh raised one by half in one metal, and made a large imaginary one real in another.", "The remaining notes are on the crystal's structure and ground state.", "r²SCAN puts Eu's filled 4f levels too high, which narrows the gap of a compound of divalent Eu or closes it, and its volume can be 5% too small.", "r²SCAN can choose the wrong magnetic order in a metal."], "caution": "Some of these results are doubtful; see the notes after them.", "values": {"highest_mode_slope_cm-1_per_GPa": 5.7, "highest_mode_gruneisen_parameter": 1.74, "least_gruneisen_parameter_of_modes_from_50_cm-1": -0.1, "modes": [{"frequency_cm-1": 79, "symmetry": "E2u", "allowed_in": "neither Raman nor infrared", "gruneisen_parameter": 2.1, "slope_cm-1_per_GPa": 2.5, "kinetic_energy_and_motion": "Eu 100%"}, {"frequency_cm-1": 86, "symmetry": "E2g", "allowed_in": "Raman", "gruneisen_parameter": 2.1, "slope_cm-1_per_GPa": 2.7, "kinetic_energy_and_motion": "Cu 51%, As 49%"}, {"frequency_cm-1": 101, "symmetry": "B1g", "allowed_in": "neither Raman nor infrared", "gruneisen_parameter": 0.7, "slope_cm-1_per_GPa": 1.0, "kinetic_energy_and_motion": "Cu 100%"}, {"frequency_cm-1": 103, "symmetry": "A2u", "allowed_in": "infrared", "gruneisen_parameter": -0.1, "slope_cm-1_per_GPa": -0.1, "kinetic_energy_and_motion": "Cu 65%, As 34%"}, {"frequency_cm-1": 110, "symmetry": "E1u", "allowed_in": "infrared", "gruneisen_parameter": 2.2, "slope_cm-1_per_GPa": 3.6, "kinetic_energy_and_motion": "Eu 48%, Cu 28%, As 25%"}, {"frequency_cm-1": 120, "symmetry": "B1g", "allowed_in": "neither Raman nor infrared", "gruneisen_parameter": 1.0, "slope_cm-1_per_GPa": 1.8, "kinetic_energy_and_motion": "As 100%"}, {"frequency_cm-1": 123, "symmetry": "A2u", "allowed_in": "infrared", "gruneisen_parameter": 2.3, "slope_cm-1_per_GPa": 4.2, "kinetic_energy_and_motion": "Eu 47%, As 40%"}, {"frequency_cm-1": 123, "symmetry": "B2u", "allowed_in": "neither Raman nor infrared", "gruneisen_parameter": 1.5, "slope_cm-1_per_GPa": 2.8, "kinetic_energy_and_motion": "Eu 100%"}, {"frequency_cm-1": 218, "symmetry": "E1u", "allowed_in": "infrared", "gruneisen_parameter": 1.77, "slope_cm-1_per_GPa": 5.7, "kinetic_energy_and_motion": "Cu 50%, As 50%; stretches Cu–As"}, {"frequency_cm-1": 220, "symmetry": "E2g", "allowed_in": "Raman", "gruneisen_parameter": 1.74, "slope_cm-1_per_GPa": 5.7, "kinetic_energy_and_motion": "As 51%, Cu 49%; stretches Cu–As"}], "bulk_modulus_GPa": 67, "percent_change_of_axes_for_1_percent_of_volume": {"a": 0.24, "c": 0.53}}, "structure": {"cell": {"a": 4.184, "c": 8.326}, "sites": [["Eu", "2a", 0, 0, 0], ["Cu", "2c", "1/3", "2/3", 0.25], ["As", "2d", "1/3", "2/3", 0.75]], "relaxed_in": "r²SCAN", "starting_structure": "a calculated one from the Materials Project"}, "ground_state": {"method": "r²SCAN", "program": "dft", "energy_above_hull_meV_per_atom": 0, "magnetic_order": "ferromagnetic"}, "notes_on_the_results": {"notes": ["If it's really a metal, free electrons largely hide the infrared lines.", "A separate calculation of its harmonic spectrum, by frozen waves, found no imaginary mode at its own wavevectors."]}, "run_times": {"this_property": ["r²SCAN relaxation in a fixed cell, 7 runs (6 atoms, 864 k-points, spin-polarised, 1 step): 11 to 13 s each on 16 vCPUs (AMD EPYC), summing to 86 s.", "r²SCAN finite-difference Γ-point phonons with their ground state, 3 runs (6 atoms, 864 k-points, spin-polarised): 3.9 to 6.3 min each on 16 vCPUs (Intel Xeon), summing to 16 min.", "Together these used 4.6 vCPU-hours."]}}